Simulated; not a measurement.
{"formula": "Sc4MgIr2Zn", "space_group": "R-3m", "property": "plasma frequency and Fermi velocity", "method": {"name": "r²SCAN", "program": "The DFT code and BoltzTraP2 26.3.1", "known_error": "In our tests on 28 metals, its plasma frequencies missed the measured ones by 13% in the median and were mostly too high, most of all in the magnets Fe and FeSn, at 1.7 and 2.6 times the measured."}, "notes": ["BoltzTraP2 interpolated the bands from 144 irreducible k-points. The sums over the Fermi surface are at 300 K, without spin–orbit coupling. The plasma frequency is Drude's, unscreened. All electrons are taken to have one mean free path λ, which isn't calculated. Correlations that make electrons heavier are left out."], "values": {"plasma_frequency_eV": 3.38, "rms_fermi_velocity_1e5_m_per_s": 3.63, "resistivity_times_mean_free_path_1e-16_ohm_m2": 16.2, "lowest_plasma_frequency_eV": 3.35, "highest_plasma_frequency_eV": 3.39, "resistivity_times_mean_free_path_along_best_axis_1e-16_ohm_m2": 15.6, "resistivity_times_mean_free_path_along_worst_axis_1e-16_ohm_m2": 17.6}, "structure": {"cell": {"a": 4.656, "c": 22.918}, "sites": [["Sc", "6c", 0, 0, 0.1276], ["Sc", "6c", 0, 0, 0.3779], ["Mg", "3a", 0, 0, 0], ["Ir", "6c", 0, 0, 0.252], ["Zn", "3b", 0, 0, 0.5]], "relaxed_in": "r²SCAN", "starting_structure": "a calculated one from the Alexandria database"}, "ground_state": {"method": "r²SCAN", "program": "dft", "energy_above_hull_meV_per_atom": 27, "magnetic_order": "none"}, "notes_on_the_results": {"notes": ["The plasma frequency is 3.39 eV in the ab plane and 3.35 along c, with a root mean square of 3.38. On their own k-mesh, these sums have 0.59 states per eV and atom at the Fermi level.", "The resistivity times λ is 15.6 × 10⁻¹⁶ Ω m² in the ab plane and 17.6 along c, with a harmonic mean of 16.2."]}, "run_times": {"this_property": ["r²SCAN single point with band energies, 2 runs (8 atoms, 338 k-points): 15 s (bands at 58 k-points) and 23 s (bands at 144 k-points) on 4 vCPUs (AMD EPYC).", "r²SCAN single point with band energies (8 atoms, 338 k-points, bands at 320 k-points): 11 s on 16 vCPUs (AMD EPYC).", "BoltzTraP2, band interpolation and Boltzmann transport, 2 runs (8 atoms, 5 bands): 2 s (58 irreducible k-points) and 3 s (144 irreducible k-points) on 4 vCPUs (AMD EPYC).", "Together these used 5.8 vCPU-minutes."]}}